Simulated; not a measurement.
{"formula": "AgVO2(SeO3)", "space_group": "Pbcm", "property": "phonon spectrum", "method": {"name": "harmonic phonons by finite displacements in r²SCAN", "program": "Our DFT code for the forces and phonopy 4.13 for the interpolation, with our own scripts for the force constants and sums", "known_error": "In our tests of r²SCAN, 11 of 136 crystals with a measured structure had an imaginary mode, and in 7 crystals whose lowest mode was at 20i to 73i cm⁻¹, VASP's lay within 9 cm⁻¹ of it."}, "notes": ["The force constants are from frozen waves at 10 distinct wavevectors, on a superlattice that is at least 13 Å across.", "The LO–TO splitting is from Born charges and ε∞ found by perturbation theory in our DFT code with r²SCAN.", "The optical frequencies at Γ are without the shift of the longitudinal modes.", "The zone's boundary is listed only where a wave doubles the cell.", "The dispersion's lines are in the reciprocal axes of the conventional cell, and run from Γ up to the wave that doubles the primitive cell. A point with * is interpolated, which is least sure for the lowest branches, and can make a real mode imaginary. At ζ = 0 the longitudinal modes have their shift for that direction. Only the lowest and the highest modes are listed, and … stands for the rest.", "A negative frequency is an imaginary one.", "Wavevectors q are in the reciprocal axes of the conventional cell.", "The remaining notes are on the crystal's structure and ground state.", "r²SCAN puts Cu's and Ag's filled d levels too high, so such a compound's gap is typically 0.8 to 1.5 eV too narrow, and can close."], "caution": "Some of these results are doubtful; see the notes after them.", "values": {"has_imaginary_modes": true, "most_imaginary_frequency_cm-1": -194, "most_imaginary_at": "q = (1/2, 0, 0)", "highest_frequency_cm-1": 1056, "optical_frequencies_at_gamma_cm-1": [-186, -186, -27, 28, 30, 33, 38, 50, 54, 54, 75, 76, 77, 87, 89, 91, 91, 94, 94, 107, 110, 122, 129, 129, 134, 136, 143, 143, 147, 149, 151, 153, 155, 187, 188, 196, 206, 209, 219, 227, 228, 252, 255, 263, 268, 279, 279, 290, 304, 334, 334, 342, 342, 348, 356, 357, 362, 391, 392, 394, 399, 429, 433, 437, 443, 445, 447, 458, 459, 511, 516, 517, 543, 560, 561, 600, 600, 606, 606, 682, 757, 757, 759, 824, 824, 826, 826, 917, 949, 968, 968, 968, 971], "highest_longitudinal_frequency_at_gamma_cm-1": 1017, "frequencies_at_zone_boundary_cm-1": {"q = (1/2, 0, 0)": [-194, -194, -40, -32, 34, 38, 45, 45, 51, 52, 56, 58, 68, 74, 75, 79, 88, 90, 92, 92, 92, 94, 107, 111, 114, 117, 121, 128, 135, 136, 141, 142, 153, 154, 158, 159, 160, 160, 194, 205, 205, 206, 206, 215, 223, 224, 271, 272, 294, 294, 295, 302, 306, 313, 343, 352, 365, 365, 373, 373, 386, 388, 407, 409, 429, 429, 431, 431, 435, 435, 452, 454, 508, 509, 521, 533, 536, 546, 593, 594, 598, 599, 677, 700, 723, 749, 812, 818, 830, 832, 874, 875, 1038, 1038, 1055, 1056], "q = (1/2, 1/2, 0)": [-194, -194, -37, -37, 36, 36, 44, 44, 52, 52, 63, 63, 66, 66, 80, 80, 83, 83, 89, 89, 104, 104, 105, 105, 114, 114, 125, 125, 136, 136, 141, 141, 156, 156, 156, 156, 159, 159, 197, 197, 205, 205, 213, 213, 223, 223, 272, 272, 294, 294, 297, 297, 311, 311, 348, 348, 365, 365, 373, 373, 387, 387, 408, 408, 430, 430, 430, 430, 435, 435, 453, 453, 508, 508, 525, 525, 543, 543, 594, 594, 599, 599, 686, 686, 739, 739, 815, 815, 831, 831, 875, 875, 1038, 1038, 1055, 1055], "q = (0, 1/2, 0)": [-186, -186, -8, -8, 15, 15, 24, 24, 35, 35, 48, 48, 65, 65, 70, 70, 89, 89, 93, 93, 99, 99, 114, 114, 120, 120, 130, 130, 144, 144, 148, 148, 150, 150, 156, 156, 188, 188, 200, 200, 216, 216, 228, 228, 255, 255, 266, 266, 279, 279, 298, 298, 334, 334, 343, 343, 356, 356, 363, 363, 392, 392, 396, 396, 436, 436, 444, 444, 447, 447, 458, 458, 516, 516, 542, 542, 560, 560, 600, 600, 606, 606, 757, 757, 759, 759, 824, 824, 826, 826, 949, 949, 968, 968, 971, 971], "q = (1/2, 0, 1/2)": [35, 35, 46, 46, 62, 62, 62, 62, 64, 64, 67, 67, 82, 82, 83, 83, 90, 90, 95, 95, 108, 108, 117, 117, 149, 149, 153, 153, 173, 173, 176, 176, 186, 186, 190, 190, 222, 222, 223, 223, 241, 241, 241, 241, 259, 259, 267, 267, 291, 291, 291, 291, 318, 318, 321, 321, 333, 333, 336, 336, 393, 393, 393, 393, 451, 451, 452, 452, 479, 479, 481, 481, 508, 508, 509, 509, 627, 627, 629, 629, 676, 676, 678, 678, 808, 808, 808, 808, 819, 819, 819, 819, 1040, 1040, 1040, 1040], "q = (1/2, 1/2, 1/2)": [40, 40, 40, 40, 62, 62, 62, 62, 66, 66, 66, 66, 82, 82, 82, 82, 92, 92, 92, 92, 113, 113, 113, 113, 151, 151, 151, 151, 175, 175, 175, 175, 188, 188, 188, 188, 222, 222, 222, 222, 241, 241, 241, 241, 263, 263, 263, 263, 291, 291, 291, 291, 320, 320, 320, 320, 334, 334, 334, 334, 393, 393, 393, 393, 451, 451, 451, 451, 480, 480, 480, 480, 509, 509, 509, 509, 628, 628, 628, 628, 677, 677, 677, 677, 808, 808, 808, 808, 819, 819, 819, 819, 1040, 1040, 1040, 1040], "q = (0, 0, 1/2)": [47, 47, 47, 47, 72, 72, 73, 73, 78, 78, 78, 78, 83, 83, 84, 84, 104, 104, 112, 112, 117, 117, 128, 128, 136, 136, 138, 138, 163, 163, 168, 168, 181, 181, 184, 184, 233, 233, 234, 234, 256, 256, 265, 265, 270, 270, 270, 270, 304, 304, 305, 305, 315, 315, 316, 316, 335, 335, 339, 339, 374, 374, 374, 374, 454, 454, 463, 463, 486, 486, 494, 494, 505, 505, 507, 507, 638, 638, 641, 641, 681, 681, 683, 683, 817, 817, 818, 818, 865, 865, 867, 867, 966, 966, 966, 966], "q = (0, 1/2, 1/2)": [47, 47, 47, 47, 73, 73, 73, 73, 79, 79, 79, 79, 82, 82, 82, 82, 107, 107, 107, 107, 123, 123, 123, 123, 137, 137, 137, 137, 166, 166, 166, 166, 182, 182, 182, 182, 233, 233, 233, 233, 260, 260, 260, 260, 270, 270, 270, 270, 304, 304, 304, 304, 315, 315, 315, 315, 337, 337, 337, 337, 374, 374, 374, 374, 458, 458, 458, 458, 490, 490, 490, 490, 506, 506, 506, 506, 640, 640, 640, 640, 682, 682, 682, 682, 818, 818, 818, 818, 866, 866, 866, 866, 966, 966, 966, 966]}, "dispersion_cm-1": {"(ζ, 0, 0)": {"ζ = 0": [-186, -185, -27, 0, 0, 0, 28, 30, 33, 38, 53, 53, 54, 75, 76, 77, 87, "…", 949, 968, 968, 971, 1017], "ζ = 1/4*": [-165, -147, -44, 18, 31, 32, 36, 44, 54, 59, 62, 68, 68, 76, 78, "…", 890, 1016, 1020, 1030, 1040], "ζ = 1/2": [-194, -194, -40, -32, 34, 38, 45, 45, 51, 52, 56, 58, 68, 74, 75, "…", 875, 1038, 1038, 1055, 1056]}, "(0, ζ, 0)": {"ζ = 0": [-186, -185, -27, 0, 0, 0, 28, 30, 33, 38, 50, 53, 54, 75, 76, 77, 87, "…", 826, 949, 949, 968, 968, 971, 971], "ζ = 1/4*": [-186, -186, -23, 8, 12, 17, 22, 25, 34, 39, 45, 55, 57, 71, 72, "…", 826, 949, 949, 968, 968, 971, 971], "ζ = 1/2": [-186, -186, -8, -8, 15, 15, 24, 24, 35, 35, 48, 48, 65, 65, 70, 70, 89, 89, 93, 93, 99, 99, 114, 114, 120, 120, 130, 130, 144, 144, "…", 825, 825, 826, 826, 949, 949, 968, 968, 971, 971]}, "(0, 0, ζ)": {"ζ = 0": [-185, -28, 0, 0, 0, 28, 30, 33, 38, 50, 53, 54, 56, 75, 77, 87, 89, "…", 949, 968, 968, 968, 971], "ζ = 1/4*": [33, 33, 40, 44, 44, 47, 57, 60, 64, 69, 71, 83, 86, 87, 89, 93, "…", 891, 898, 967, 967, 967, 967], "ζ = 1/2": [47, 47, 47, 47, 72, 72, 73, 73, 78, 78, 78, 78, 83, 83, 84, 84, 104, 104, 112, 112, 117, 117, 128, 128, 136, 136, 138, 138, 163, 163, "…", 817, 817, 818, 818, 865, 865, 867, 867, 966, 966, 966, 966]}}, "density_of_states": {"bin_width_cm-1": 100, "percent_of_modes": [19, 19, 14, 13, 9, 5, 7, 2, 7, 2, 3], "percent_imaginary": 0.8}, "mean_frequency_cm-1": null, "zero_point_energy_meV_per_atom": null, "vibrational_entropy_J_per_K_mol_atoms": null, "isochoric_heat_capacity_J_per_K_mol_atoms": null}, "structure": {"cell": {"a": 4.145, "b": 20.187, "c": 5.22}, "sites": [["Ag", "4d", 0.1274, 0.0171, 0.25], ["V", "4d", 0.0517, 0.6927, 0.25], ["Se", "4d", 0.3077, 0.3791, 0.25], ["O", "4c", 0.0403, 0.25, 0], ["O", "4d", 0.3882, 0.4607, 0.25], ["O", "4d", 0.4358, 0.6876, 0.25], ["O", "8e", 0.0384, 0.1196, 0.0046]], "relaxed_in": "r²SCAN", "starting_structure": "a calculated one from the Materials Project"}, "ground_state": {"method": "r²SCAN", "program": "our DFT code", "energy_above_hull_meV_per_atom": 0, "magnetic_order": "none"}, "notes_on_the_results": {"notes": ["There are imaginary modes at 4 of the 10 wavevectors that were calculated. The lowest calculated mode is 194i cm⁻¹ at q = (1/2, 0, 0). It has 67% of its kinetic energy on O and 33% on V, and moves the atoms mostly along c. O moves furthest. So the crystal would distort at 0 K, unless zero-point motion prevents it. Heat can make such a structure stable, which harmonic phonons can't show.", "The sums over the modes don't count as values, since they need every mode to be real. With every imaginary mode, which is 0.8% of all, taken as a real one of the same size, the sums over the zone give a mean frequency of 348 cm⁻¹, a zero-point energy of 64.8 meV per atom, and at 298 K an entropy of 24.3 and a heat capacity of 19.1 J/(K·mol of atoms). The lowest gap in the spectrum runs from 949 to 966 cm⁻¹."]}, "run_times": {"this_property": ["Our DFT code, r²SCAN single point, 173 runs: from 55 s (32 atoms, 192 k-points) to 16 min (128 atoms, 48 k-points) on 16 vCPUs, summing to 16 h.", "Our DFT code, r²SCAN DFPT permittivity and Born charges with their ground state (32 atoms, 96 k-points, further k-points of its own for the field's response): 2.5 min on 16 vCPUs (AMD EPYC).", "phonopy, phonon spectrum and thermal properties from given force constants (32 atoms): 8 s on 4 vCPUs (AMD EPYC).", "phonopy, phonon density of states from given force constants (32 atoms): 3 s on 4 vCPUs (AMD EPYC).", "phonopy, phonon dispersion from given force constants (32 atoms): 2 s on 4 vCPUs (AMD EPYC).", "Together these used 257 vCPU-hours."]}}